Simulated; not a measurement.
{"step": "Al(acac)I2* → AlI2* + acac*", "abbreviations": {"acac": "acetylacetonate, C5H7O2"}, "face": "Ni₂Al₃(10-11)", "about": "Part of a network of reactions for the thermal atomic layer deposition of Ni2Al3 on itself. The slab was cut from the crystal at rev-vdW-DF2's lattice (a = 4.023, c = 4.895 Å), and is 8.5 Å thick, with its lowest 56% of atoms held and Al outermost. In rev-vdW-DF2 it had the lowest surface energy of 27 endings of 9 low-index faces that aren't polar, each in its smallest cell, at chemical potentials midway between those of the film's equilibria with its two neighbouring solids. In rev-vdW-DF2's tests of this slab with Cl, CO and an adatom, a finer k-mesh than the energies' moved an energy of adsorption by up to 0.01 eV (0.9%), a wider cell (where the site was the same) by 0.01 eV (0.9%), and more held layers by 0.04 eV (2.9%), where the percentages are of those energies' mean size.", "method": "Plane-wave PAW DFT in our DFT code. rev-vdW-DF2 made the structures and vibrations, from starts that learned potentials proposed, and r²SCAN+rVV10, optB88-vdW and RPBE are single points on those structures. optB88-vdW is close kin to rev-vdW-DF2, so their agreement shows little, and RPBE has no dispersion, so it binds large fragments too weakly. A star marks what is adsorbed. Each fragment is alone in its cell on a clean face, where a film that grows is crowded and rough. Energies are electronic, with no zero-point energy unless they say so. The slab is Al96Ni48, with its lowest 80 atoms held, in a cell of 1.93 nm² by 27.5 Å, with a dipole correction. Its k-mesh is 2×2 shifted for structures and 3×3 for energies, which are extrapolated from a Gaussian smearing of 0.2 eV. Each energy had a search for lower electronic states. rev-vdW-DF2's also tested for a magnet, and the other methods have spin only where it found one. Wavenumbers are with the slab held still, so by the reduced mass the stretch of a bond to one of its atoms is too low, by up to about half where that atom is much the lighter. Reactants and products are each at their lowest found, and apart, from runs that aren't among those timed here. Free molecules and solids were relaxed in rev-vdW-DF2 too, in cells and meshes of their own, and each method has one cutoff for them and the slab. Atoms count as bonded within 1.22 times the sum of their covalent radii plus 0.1 Å, and hollows of different stacking aren't told apart.", "search": "The learned potential PET-MAD began 64 scans, and refined the lowest. Another learned potential climbed from 32 copies of the lowest tops. DFT tried 2 of the lowest paths, and a lower one may exist. Moves between sites and conformers are taken to be faster than the step. One calculator jumped between all these structures, which is the likely cause of any warning on its trajectory's energy.", "known_errors": ["Against 15 barriers of small molecules on Ru, Rh, Ir and NiAl, derived from measurements (three are those of functionals that match molecular beams, one of them RPBE), the mean absolute error was 0.41 eV (46% of the mean size) in rev-vdW-DF2, 0.50 (55%) in r²SCAN+rVV10, 0.35 (39%) in optB88-vdW and 0.16 (18%) in RPBE. On average rev-vdW-DF2 put the 7 from the gas 0.56 eV (77%) too low, the 5 splittings on the surface 0.29 eV (31%) too low and the 3 recombinations 0.28 eV (22%) too high. In rev-vdW-DF2, 29 differences between them of over 0.2 eV (0.87 on average) were 58% off, and 86% had the right sign. So rev-vdW-DF2 missed our pass mark (0.2 eV and 25%, with differences under 50% off and 85% right in sign). RPBE met it. Trends between faces are barely tested. No measured case had a halogen, a precursor or a large ligand, or was on Mo or a silicide.", "In all 26 whole reactions that were checked against tabulated enthalpies (of metal halides, carbonyls and RuO₄), all four methods put the way from the gaseous precursor to the film too far uphill, by a mean 1.6 to 1.9 eV a molecule (47% to 57% of the mean size). Their spread doesn't show this error, and how it's shared among the steps is unknown.", "A random 162 steps were searched again on PET-MAD alone, about three times as hard and from another seed. In rev-vdW-DF2 its top was over 0.1 eV lower (about 14% of a typical barrier) in 24, and that much higher in 11. Only 10 of the lower ones were converged saddles that lead to the products, and those were at most 0.5 eV lower.", "As a test of the program alone, VASP made r²SCAN+rVV10 single points on the same structures for 1099 steps of smaller fragments without spin. Its barriers differed from our DFT code's by a mean 0.004 eV (0.6% of their mean size), and by at most 0.03."], "outcome": "The top is a saddle that was converged on DFT's forces, with a negative curvature along its mode. DFT relaxations from its two sides gave the structures before and after it. Those could stop at 0.05 eV/Å, so either may be a shelf and no true minimum. It's the highest point of a path of several stages, not all of which DFT followed.", "top_above_the_reactants_eV": {"rev-vdW-DF2": 0.66, "r²SCAN+rVV10": 0.85, "optB88-vdW": 0.65, "RPBE": 0.61, "range": "0.24 eV, 35% of their mean size (0.20 eV without RPBE)"}, "top_above_the_free_molecule_eV": {"rev-vdW-DF2": -2.24, "r²SCAN+rVV10": -2.25, "optB88-vdW": -2.37, "RPBE": -0.3, "range": "2.07 eV, 116% of their mean size (0.13 eV without RPBE)", "signs": "agree"}, "reaction_energy_eV": {"rev-vdW-DF2": 0.09, "r²SCAN+rVV10": 0.28, "optB88-vdW": 0.05, "RPBE": -0.21, "range": "0.49 eV, 311% of their mean size (0.23 eV without RPBE)", "signs": "differ, but only by RPBE's"}, "rates": {"about": "By transition-state theory, at kT/h over the highest in free energy of the top and the two sides, with no tunnelling, diffusion or count of equivalent paths. Where two fragments meet, a constant is per site, and is to be multiplied by both coverages. The adsorbate's atoms vibrate harmonically on a rigid slab, with imaginary modes and those under 50 cm⁻¹ raised to that, which understates the entropy of what is loosely bound.", "°C": [200, 300, 400], "forward": {"rev-vdW-DF2_zero_point_change_to_the_top_eV": -0.02, "rev-vdW-DF2_prefactor_over_the_top_at_300_°C_per_s": "1.4e+13", "log10_rate_constant_per_s": {"rev-vdW-DF2": [6.3, 7.6, 8.4], "r²SCAN+rVV10": [4.3, 5.9, 7.0], "optB88-vdW": [6.4, 7.6, 8.5], "RPBE": [6.8, 8.0, 8.8], "range": [2.5, 2.1, 1.8], "range_without_RPBE": [2.1, 1.7, 1.5]}}, "backward": {"rev-vdW-DF2_zero_point_change_to_the_top_eV": -0.02, "rev-vdW-DF2_prefactor_over_the_top_at_300_°C_per_s": "3.0e+12", "log10_rate_constant_per_s": {"rev-vdW-DF2": [6.6, 7.6, 8.4], "r²SCAN+rVV10": [6.5, 7.6, 8.3], "optB88-vdW": [6.2, 7.3, 8.1], "RPBE": [3.9, 5.4, 6.4], "range": [2.7, 2.2, 2.0], "range_without_RPBE": [0.4, 0.3, 0.3]}}, "from_the_gas": {"about": "Of an ideal gas that is trapped at every collision, and then either leaves or takes this step, on 15 sites a nm².", "collisions_per_site_and_s_at_10_Pa": [4100.0, 3800.0, 3500.0], "log10_chance_per_collision": {"rev-vdW-DF2": [0.0, 0.0, 0.0], "r²SCAN+rVV10": [0.0, 0.0, 0.0], "optB88-vdW": [0.0, 0.0, 0.0], "RPBE": [-3.7, -4.2, -4.5], "range": [3.7, 4.2, 4.5], "range_without_RPBE": [0.0, 0.0, 0.0]}}}, "in_rev-vdW-DF2": {"apart": {"Al(acac)I2*": "C to 1 Al (×2); O to 1 Al (×2); I to 1 Al", "AlI2*": "Al to 2 Al; I to 1 Al", "acac*": "O to 1 Al; C to 1 Al (×2); O to 2 Al"}, "along_the_path": {"before": {"eV_against_the_top_on_the_structures_mesh": -0.25, "parting_Al1–O7_Å": 1.86, "bonded": "Al to 2 Al; C to 1 Al; O to 1 Al (×2); I to 1 Al"}, "top": {"eV_against_the_top_on_the_structures_mesh": 0.0, "parting_Al1–O7_Å": 2.42, "bonded": "Al to 2 Al; C to 1 Al (×2); O to 2 Al; O to 1 Al; I to 1 Al"}, "after": {"eV_against_the_top_on_the_structures_mesh": -0.6, "parting_Al1–O7_Å": 4.89, "bonded": "Al to 2 Al; C to 1 Al (×2); O to 2 Al; O to 1 Al; I to 1 Al"}}, "at_the_top": {"bonds_to_the_slab_Å": {"Al1–Al(s)": [2.53, 3.02], "C6–Al(s)": [2.1], "O7–Al(s)": [1.89, 2.09], "C8–Al(s)": [2.27], "O15–Al(s)": [1.87], "I17–Al(s)": [2.87]}, "own_bonds_Å": {"C2–C6": 1.52, "C6–O7": 1.51, "C6–C8": 1.52, "C8–C10": 1.41, "C10–C11": 1.5, "C10–O15": 1.31, "Al1–I16": 2.54, "Al1–I17": 2.68}, "bader_charge_e": -3.06, "bader_charges_e": {"Al1": 0.93, "C2": 0.01, "C6": -0.19, "O7": -1.43, "C8": -0.4, "C10": 0.67, "C11": 0.01, "O15": -1.33, "I16": -0.72, "I17": -0.72}, "work_function_eV": {"clean": 3.88, "with_it": 3.96}, "largest_move_of_a_slab_atom_Å": 0.28, "wavenumbers_cm-1": "96i 20 36 45 54 73 91 95 116 121 158 173 185 217 250 257 287 298 331 367 411 465 483 528 586 687 705 829 885 938 983 997 1001 1064 1111 1192 1341 1348 1371 1404 1410 1419 1423 1461 2909 2924 2973 2978 2987 3026 3044", "structure_Å": "Al1 0.00 0.00 2.35; C2 -1.18 3.49 2.93; H3 -2.08 2.89 2.70; H4 -1.51 4.50 3.20; H5 -0.68 3.04 3.80; C6 -0.26 3.57 1.73; O7 0.16 2.18 1.31; C8 1.00 4.34 2.09; H9 0.77 5.25 2.66; C10 2.25 3.78 2.39; C11 3.21 4.45 3.33; H12 4.21 4.50 2.89; H13 2.87 5.46 3.62; H14 3.29 3.83 4.24; O15 2.71 2.70 1.81; I16 -1.37 0.06 4.49; I17 2.58 -0.46 2.93; Al(s) -0.85 1.49 -0.14; Al(s) -0.27 -1.13 0.10; Al(s) -1.24 4.37 0.05; Al(s) 1.93 2.17 0.20; Al(s) 1.55 5.12 0.03; Al(s) 2.71 -0.69 0.07"}}, "notes": ["Whatever has over nine atoms other than H is in a wider cell than the rest. Each energy is taken against its own cell's clean slab.", "No barrier was sought between the gas and its adsorbed state."], "run_times": ["a search for a fragment's poses with the learned potential PET-MAD (161 atoms): 1,442 s on 16 vCPUs (Intel Xeon).", "a search for a step's saddles with the learned potential PET-MAD (161 atoms): 8,396 s on 16 vCPUs (Intel Xeon).", "rev-vdW-DF2 search for a saddle and its ends in our DFT code, with the learned potential PET-MAD choosing the steps, 2 runs (161 atoms): 1,561 to 10,636 s each on 16 vCPUs (AMD EPYC).", "rev-vdW-DF2 relaxation of a slab in our DFT code (144 atoms): 128 s on 16 vCPUs (Intel Xeon).", "rev-vdW-DF2 single point on a slab in our DFT code, with a search for lower electronic states, 2 runs (144 atoms): 99 to 707 s each on 16 vCPUs (AMD EPYC, Intel Xeon).", "r²SCAN+rVV10 single point on a slab in our DFT code, with a search for lower electronic states, 2 runs (144 to 161 atoms): 380 to 509 s each on 16 vCPUs (Intel Xeon).", "optB88-vdW single point on a slab in our DFT code, with a search for lower electronic states, 2 runs (144 to 161 atoms): 102 to 117 s each on 16 vCPUs (AMD EPYC).", "RPBE single point on a slab in our DFT code, with a search for lower electronic states, 2 runs (144 to 161 atoms): 76 to 157 s each on 16 vCPUs (AMD EPYC, Intel Xeon).", "searches for saddles and their ends with a learned potential, and not DFT (161 atoms): 35 s on one shared H100.", "a run of our DFT code that needed more memory (161 atoms): 288 s on 16 vCPUs (AMD EPYC).", "rev-vdW-DF2 single point on a slab in our DFT code, with a search for lower electronic states (161 atoms): 415 s on 32 vCPUs (AMD EPYC).", "rev-vdW-DF2 force constants of an adsorbate by finite differences in our DFT code, 3 runs (161 atoms): 1,167 to 1,493 s each on 16 vCPUs (AMD EPYC, Intel Xeon)."]}